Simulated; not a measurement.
{"formula": "Sr3Ag2Zn2P4", "space_group": "P-3m1", "property": "band gap", "method": {"name": "HSE06, without phonons or spin–orbit coupling, but for the values that name the coupling", "program": "dft", "known_error": "In our tests on 80 compounds of Cu or Ag, HSE06 missed the measured gap by 0.35 eV on average, and was usually too narrow."}, "notes": ["The change that spin–orbit coupling makes to the gap is from HSE06 made self-consistent with it."], "caution": "Some of these results are doubtful; see the notes after them.", "values": {"band_gap_eV": 0.08, "gap_type": "indirect, but nearly direct", "valence_top_at": "Γ", "conduction_bottom_at": "A", "least_direct_gap_eV": 0.09, "least_direct_gap_at": "Γ", "band_gap_with_spin_orbit_eV": 0.07, "least_direct_gap_with_spin_orbit_eV": 0.09}, "structure": {"cell": {"a": 4.291, "c": 15.374}, "sites": [["Sr", "1a", 0, 0, 0], ["Sr", "2c", 0, 0, 0.2759], ["Ag", "2d", "1/3", "2/3", 0.1387], ["Zn", "2d", "1/3", "2/3", 0.5586], ["P", "2d", "1/3", "2/3", 0.3987], ["P", "2d", "1/3", "2/3", 0.8625]], "relaxed_in": "r²SCAN", "starting_structure": "a calculated one, made by putting other elements into a structure from the Materials Project or the Crystallography Open Database and relaxing it with the learned potential PET-OMat"}, "ground_state": {"method": "r²SCAN", "program": "dft", "energy_above_hull_meV_per_atom": 29, "band_gap_eV": 0.0, "magnetic_order": "none"}, "notes_on_the_results": {"notes": ["At their nearest, the two edges' k-points lie 0.20 Å⁻¹ apart.", "In so narrow a gap the coupling may have inverted the bands, which this calculation doesn't check.", "The remaining notes are on the crystal's structure and ground state.", "The ground state's bands, in r²SCAN, touch or overlap only slightly, and that functional can close a real gap."]}, "run_times": {"this_property": ["HSE06 single point with band energies, 5 runs (11 atoms): from 30 s (54 k-points, bands at 3 k-points) to 41 s (98 k-points, bands at 4 k-points) on 16 vCPUs (AMD EPYC), summing to 2.9 min.", "r²SCAN+SOC single point with band energies (11 atoms, 144 k-points, with a search for the band edges over many further k-points): 35 s on 16 vCPUs (AMD EPYC).", "HSE06+SOC single point with band energies, 2 runs (11 atoms, 54 k-points): 95 s (bands at 1 k-point) and 2.5 min (bands at 3 k-points) on 32 vCPUs (AMD EPYC).", "Together these used 3.1 vCPU-hours."]}}